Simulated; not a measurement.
{"formula": "CaY2O2", "space_group": "I4/mmm", "property": "electric field gradients and quadrupole couplings", "method": {"name": "r²SCAN+rVV10", "program": "dft", "known_error": "In our tests on 74 crystals, 83 quadrupole couplings of various elements lay typically 10% from the measured ones, and within 25% four times in five, though small ones can be far off."}, "notes": ["The gradients are for atoms at rest. Vzz is the tensor's principal value of largest size. A coupling is the size of eQVzz/h, for the isotope's tabulated quadrupole moment Q (Stone, IAEA, INDC(NDS)-0833, 2021)."], "caution": "Some of these results are doubtful; see the notes after them.", "structure": {"cell": {"a": 3.898, "c": 17.145}, "sites": [["Ca", "2a", 0, 0, 0], ["Y", "4e", 0, 0, 0.3123], ["O", "4d", 0, 0.5, 0.25]], "relaxed_in": "r²SCAN+rVV10", "starting_structure": "a calculated one from the Alexandria database"}, "values": {"sites": {"Ca": {"Vzz_1e21_V_per_m2": -2.47, "asymmetry": 0.0, "isotope": "43Ca", "quadrupole_coupling_size_MHz": 2.43, "highest_NQR_line_MHz": 0.521}, "Y": {"Vzz_1e21_V_per_m2": 2.36, "asymmetry": 0.0}, "O": {"Vzz_1e21_V_per_m2": 0.96, "asymmetry": 0.0, "Vzz_axis": "along c", "isotope": "17O", "quadrupole_coupling_size_MHz": 0.591, "highest_NQR_line_MHz": 0.177}}}, "ground_state": {"method": "r²SCAN+rVV10", "program": "dft", "energy_above_hull_meV_per_atom": 85, "magnetic_order": "none"}, "notes_on_the_results": {"notes": ["By Löwdin's projections, O's p orbital along the axis of Vzz holds 1.67 electrons, and the two across it 1.66 each on average. These counts move charge from anions to cations, so they compare only between sites with like neighbours, and to about 0.03 electron. In our tests an imbalance of under 0.2 electron followed the gradient poorly.", "At Ca and Y, a coarser mesh of k-points may change the gradient by up to a quarter, or by 0.04 × 10²¹ V/m² where it is small."]}, "run_times": {"this_property": ["r²SCAN+rVV10 single point with electric field gradients (5 atoms, 3,087 k-points): 8 s on 16 vCPUs (AMD EPYC).", "r²SCAN+rVV10 single point with electric field gradients (5 atoms, 1,600 k-points): 17 s on 4 vCPUs (AMD EPYC).", "r²SCAN+rVV10 single point (5 atoms, 675 k-points): 13 s on 4 vCPUs (AMD EPYC).", "Together these used 4.1 vCPU-minutes."]}}